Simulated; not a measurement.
{"formula": "CuAu5", "space_group": "Cmmm", "property": "relaxed structure and formation energy", "method": {"name": "r²SCAN", "program": "dft", "known_error": "On alloys and other crystals with few anions or none in our tests, it missed measured formation enthalpies by 0.05 eV per atom and volumes by 1.5% on average. Its competing phases and elements may have used any of our builds. Put on one zero, their energies agreed within 0.13 meV per atom in nine of ten, but about one magnetic run in fifty ended in another state."}, "notes": ["A learned potential took the relaxation's first steps, and DFT finished it. No distortion of lower symmetry was looked for, except any that an order of spins or orbitals brings, so the crystal may be unstable against one.", "The values with spin–orbit coupling rest on a further run, with no atom moved. All the others leave it out.", "The hull is built from a list of measured and predicted phases of these elements, in the same method. Most of those were relaxed by a learned potential and then loosely by DFT, which in a few left the potential's cell as it was.", "In our tests the cohesive energies of 22 transition metals missed by 0.4 eV per atom on average, and a compound carries its elements' errors in proportion.", "The states at the Fermi level are averaged over about 0.1 eV.", "A label such as Au1 counts that element's sites, in the structure's order.", "The formation energy is relative to fcc Cu and fcc Au."], "structure": {"cell": {"a": 4.042, "b": 12.314, "c": 4.007}, "sites": [["Cu", "2a", 0, 0, 0], ["Au", "2c", 0.5, 0, 0.5], ["Au", "4i", 0, 0.3387, 0], ["Au", "4j", 0, 0.1622, 0.5]], "relaxed_in": "r²SCAN", "before_relaxation": {"source": "a calculated one from the Alexandria database", "space_group": "Cmmm", "cell": {"a": 3.929, "b": 12.482, "c": 4.217}, "sites": [["Cu", "2a", 0, 0, 0], ["Au", "2c", 0.5, 0, 0.5], ["Au", "4i", 0, 0.3408, 0], ["Au", "4j", 0, 0.1646, 0.5]]}}, "values": {"formation_energy_eV_per_atom": -0.014, "energy_above_hull_meV_per_atom": 9, "cohesive_energy_eV_per_atom": 3.52, "band_gap_eV": 0.0, "states_at_fermi_level_per_eV_per_atom": 0.28, "unenhanced_sommerfeld_coefficient_mJ_per_K2_per_mol_of_atoms": 0.66, "density_g_per_cm3": 17.46, "volume_Å3_per_atom": 16.62, "magnetic_order": "none", "formation_energy_with_spin_orbit_eV_per_atom": -0.021, "band_gap_with_spin_orbit_eV": 0.0, "states_at_fermi_level_with_spin_orbit_per_eV_per_atom": 0.29, "dimensions_of_bonding": 3, "is_polar": false, "nearest_neighbours_Å": {"Au–Au": 2.82, "Cu–Au": 2.83}, "neighbours": {"Cu": "12 Au (8 at 2.83 and 4 at 2.85 Å) [cuboctahedron]", "Au1": "8 Au (4 at 2.82 and 4 at 2.84 Å) and 4 Cu at 2.85 Å [cuboctahedron]", "Au2": "10 Au at 2.82 to 2.98 Å and 2 Cu at 2.83 Å [cuboctahedron]", "Au3": "2 Cu at 2.83 Å and 10 Au (2 at 2.84, 4 at 2.85 and 4 at 2.96 Å) [cuboctahedron]"}, "lowest_mixture_of_other_formulas": [{"formula": "CuAu2", "space_group": "I4/mmm", "share_of_atoms": 0.5, "formation_energy_eV_per_atom": -0.046, "structure_is_from": "Alexandria"}, {"formula": "Au", "share_of_atoms": 0.5}], "energy_above_that_mixture_meV_per_atom": 9}, "notes_on_the_results": {"notes": ["Another structure of this formula, one from Alexandria in space group P4/mmm, lies 8 meV per atom below the crystal. That structure has a formation energy of −0.022 eV per atom and 16.5 Å³ per atom, and is listed with 6 atoms in its primitive cell. On its own mesh of k-points, that structure's gap is zero in r²SCAN.", "No lower state came from starting with parallel spins."]}, "run_times": {"relaxation_and_ground_state": ["The learned potential PET-MAD, first guess at the structure, which DFT may not use (6 atoms): 17 s on 4 vCPUs (AMD EPYC).", "r²SCAN single point, 5 runs (6 atoms): from 8 s (120 k-points, spin-polarised) to 17 s (864 k-points) on 4 vCPUs (AMD EPYC), summing to 60 s.", "r²SCAN relaxation (6 atoms, 378 k-points, 5 steps): 19 s on 4 vCPUs (AMD EPYC).", "r²SCAN relaxation (6 atoms, 864 k-points, 7 steps): 17 s on 16 vCPUs (AMD EPYC).", "r²SCAN single point with band energies (6 atoms, 480 k-points, bands at 358 k-points): 8 s on 16 vCPUs (AMD EPYC).", "r²SCAN single point with density of states (6 atoms, 192 k-points, 1,536-point k-mesh for the density of states): 11 s on 4 vCPUs (AMD EPYC).", "r²SCAN+SOC single point with density of states (6 atoms, 192 k-points, 1,536-point k-mesh for the density of states): 22 s on 16 vCPUs (AMD EPYC).", "Together these used 20 vCPU-minutes."]}}